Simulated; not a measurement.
{"formula": "Ti4C2ON", "space_group": "P2/m", "property": "electric field gradients and quadrupole couplings", "method": {"name": "r²SCAN", "program": "dft", "known_error": "In our tests on 74 crystals, 83 quadrupole couplings of various elements lay typically 10% from the measured ones, and within 25% four times in five, though small ones can be far off."}, "notes": ["The gradients are for atoms at rest. Vzz is the tensor's principal value of largest size. A coupling is the size of eQVzz/h, for the isotope's tabulated quadrupole moment Q (Stone, IAEA, INDC(NDS)-0833, 2021). A site's number counts its element's sites in the structure's order."], "caution": "Some of these results are doubtful; see the notes after them.", "structure": {"cell": {"a": 5.247, "b": 3.019, "c": 5.285, "beta": 109.31}, "sites": [["Ti", "2m", 0.2619, 0, 0.7649], ["Ti", "2n", 0.2547, 0.5, 0.2413], ["C", "1a", 0, 0, 0], ["C", "1e", 0.5, 0.5, 0], ["O", "1f", 0, 0.5, 0.5], ["N", "1g", 0.5, 0, 0.5]], "relaxed_in": "r²SCAN", "starting_structure": "a calculated one from the Alexandria database"}, "values": {"sites": {"Ti1": {"Vzz_1e21_V_per_m2": -2.27, "asymmetry": 0.41, "isotope": "49Ti", "quadrupole_coupling_size_MHz": 13.5, "highest_NQR_line_MHz": 2.85}, "Ti2": {"Vzz_1e21_V_per_m2": 2.45, "asymmetry": 0.09, "isotope": "49Ti", "quadrupole_coupling_size_MHz": 14.6, "highest_NQR_line_MHz": 3.14}, "C1": {"Vzz_1e21_V_per_m2": -0.16, "asymmetry": 0.48}, "C2": {"Vzz_1e21_V_per_m2": -0.14, "asymmetry": 0.85}, "O": {"Vzz_1e21_V_per_m2": -0.41, "asymmetry": 0.52, "isotope": "17O", "quadrupole_coupling_size_MHz": 0.252, "highest_NQR_line_MHz": 0.072}, "N": {"Vzz_1e21_V_per_m2": -0.33, "asymmetry": 0.69, "Vzz_axis": "at 57° to its shortest bond (to Ti)", "isotope": "14N", "quadrupole_coupling_size_MHz": 0.164, "highest_NQR_line_MHz": 0.151}}}, "ground_state": {"method": "r²SCAN", "program": "dft", "energy_above_hull_meV_per_atom": 9, "magnetic_order": "none"}, "notes_on_the_results": {"notes": ["By Löwdin's projections, N's p orbital along the axis of Vzz holds 1.44 electrons, and the two across it 1.44 each on average. These counts move charge from anions to cations, so they compare only between sites with like neighbours, and to about 0.03 electron. In our tests an imbalance of under 0.2 electron followed the gradient poorly.", "At Ti1, Ti2, C1, C2 and O, a coarser mesh of k-points may change the gradient by up to a quarter, or by 0.04 × 10²¹ V/m² where it is small.", "Where the asymmetry is near 1, Vzz's sign and axis say little."]}, "run_times": {"this_property": ["r²SCAN single point with electric field gradients, 2 runs (8 atoms): 11 s (2,448 k-points) and 25 s (5,096 k-points) on 16 vCPUs (AMD EPYC).", "r²SCAN single point (8 atoms, 1,024 k-points): 9 s on 16 vCPUs (AMD EPYC).", "Together these used 12 vCPU-minutes."]}}